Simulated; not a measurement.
{"material": "amorphous In₅₅Ge₂₁Sn₁₄W₁₀ oxide", "nominal_atomic_percent": {"Ge": 7.43, "In": 19.47, "O": 64.6, "Sn": 4.96, "W": 3.54}, "how_its_cells_were_made": "The learned potential PET-MAD-S 1.6 cooled 6 melts of about 101 atoms (starting temperature 3000 to 3800 K) at 67 to 83 K/ps, with its pressure corrected to DFT's, to 45% of their starting temperature, and then to 300 K in a few ps. VASP, in r²SCAN+rVV10 without spin, then relaxed each glass's atoms and volume at 0 K. Springs kept the hot anions from pairing. So fast a quench leaves more disorder than a real glass has, and the composition may really crystallise or unmix.", "cell": "Number 2 of 6. One cell's values scatter about the glass's.", "atoms_in_the_cell": {"Ge": 8, "In": 20, "O": 65, "Sn": 5, "W": 3}, "structure": {"method": "A learned potential's quench, last relaxed in r²SCAN+rVV10 by our DFT code.", "cubic_cell_side_angstrom": 11.048, "positions_angstrom": {"Ge": [[5.6, 9.69, 0.65], [0.9, 8.68, 0.32], [6.23, 1.94, 4.39], [9.35, 1.15, 4.33], [5.87, 10.58, 6.77], [10.06, 3.73, 9.18], [8.26, 9.1, 5.46], [6.18, 1.04, 9.66]], "In": [[3.41, 7.05, 9.81], [3.4, 10.25, 9.25], [9.21, 4.13, 3.5], [9.17, 0.63, 7.77], [10.33, 9.06, 3.09], [6.45, 6.77, 10.78], [8.42, 0.87, 1.25], [9.71, 6.25, 0.72], [2.35, 3.1, 9.65], [0.53, 8.77, 8.2], [1.75, 7.89, 5.37], [3.84, 7.61, 2.27], [4.32, 2.38, 7.07], [5.79, 5.16, 4.86], [0.6, 0.73, 10.65], [4.51, 1.7, 1.61], [9.7, 6.11, 6.53], [4.16, 10.39, 3.89], [1.27, 4.26, 6.38], [8.61, 9.53, 10.0]], "O": [[7.64, 5.73, 1.27], [10.42, 2.34, 3.61], [2.76, 3.57, 7.67], [2.5, 1.01, 9.77], [6.24, 9.01, 7.68], [9.76, 9.74, 8.3], [8.32, 2.91, 1.98], [9.01, 11.03, 3.08], [10.59, 5.1, 2.2], [0.85, 1.37, 1.64], [2.69, 8.39, 8.41], [7.24, 1.96, 10.85], [1.66, 3.56, 3.21], [5.39, 6.47, 3.29], [5.6, 2.52, 8.84], [3.06, 8.61, 3.93], [10.77, 4.65, 7.86], [7.48, 0.14, 8.89], [7.97, 2.27, 4.64], [10.64, 7.73, 10.61], [1.19, 9.82, 10.01], [5.75, 3.99, 6.68], [5.78, 6.81, 6.19], [5.06, 0.45, 10.97], [5.39, 3.64, 1.36], [2.72, 5.77, 2.35], [9.68, 0.21, 10.79], [5.87, 0.81, 3.09], [9.03, 7.76, 2.09], [0.34, 0.96, 7.87], [9.24, 4.59, 10.47], [5.73, 1.27, 5.97], [7.29, 10.26, 0.5], [4.78, 8.97, 10.29], [8.7, 2.82, 8.36], [2.87, 0.81, 6.74], [0.45, 9.74, 1.58], [3.13, 1.16, 3.22], [10.59, 4.88, 5.04], [8.34, 7.77, 6.64], [7.19, 8.69, 4.17], [0.4, 7.19, 6.9], [2.19, 5.72, 5.2], [1.26, 9.8, 6.39], [10.03, 0.88, 5.9], [5.22, 3.31, 4.12], [6.22, 8.12, 1.37], [4.34, 9.84, 1.88], [7.76, 7.69, 9.5], [2.7, 5.08, 10.22], [2.37, 7.82, 0.53], [0.55, 7.44, 3.69], [0.26, 2.78, 9.93], [0.89, 0.24, 4.31], [4.56, 6.38, 0.49], [9.91, 9.27, 5.06], [4.74, 9.83, 5.72], [1.32, 2.35, 5.42], [5.02, 0.19, 8.25], [5.36, 6.62, 8.8], [6.56, 4.73, 10.03], [7.84, 5.57, 4.21], [7.88, 5.62, 7.62], [7.63, 10.61, 6.19], [2.99, 2.83, 0.68]], "Sn": [[3.64, 4.68, 0.97], [7.26, 3.83, 0.6], [6.95, 3.95, 8.25], [7.26, 7.15, 2.89], [1.06, 5.53, 3.48]], "W": [[6.64, 7.27, 7.65], [1.34, 1.8, 3.28], [1.14, 0.62, 6.29]]}}, "density": {"method": "The volume that VASP's r²SCAN+rVV10 gave after the learned potential's quench.", "known_error": "It was 4% from the measured density (root mean square) in 45 oxide glasses and dense films.", "g_per_cm3": 6.23}, "thermal_conductivity": {"method": "Calculated by the harmonic theory of Allen and Feldman, in r²SCAN+rVV10 without spin, by our plane-wave PAW DFT code. That relaxed the cell's atoms again at its volume, to 0.003 eV/Å, and found its force constants by perturbation theory, at 500 eV and Γ. They were interpolated to 4×4×4 wavevectors, with the long-ranged forces of the Born charges. A mode's diffusivity sums its couplings to the others by the heat flux, and we gave that sum's delta function a Gaussian's standard deviation of 1 meV, which is four spacings of the lower half of the modes. The modes have Bose–Einstein statistics, and the structure is frozen at every temperature. Anharmonicity, the long free paths of sound waves, any electrons' heat and a film's interfaces are left out.", "known_error": "It usually reads low, and it failed its check on films. For about 55 bulk oxide glasses at room temperature, it gave a median 0.8 of the measured value, and 0.65 to 1.1 for eight in ten. About a quarter of those were measured as diffusivities, which we multiplied by our own heat capacities. For 19 oxide and nitride films the median was 0.8 too, but that range was 0.5 to 1.6, and it predicted the changes between one laboratory's films no better than assuming none. In–Zn and In–Ga–Zn oxides read 0.45 to 0.75, and no oxide of Hf or Zr could be checked. Other temperatures are nearly unchecked, and the cold values can be much lower still, as Si₃N₄'s was at 100 K.", "at_300_k_w_per_m_k": 0.678, "along_x_y_and_z_at_300_k_w_per_m_k": [0.651, 0.736, 0.646], "by_temperature_w_per_m_k": {"100 K": 0.391, "150 K": 0.508, "200 K": 0.586, "250 K": 0.64, "300 K": 0.678, "400 K": 0.725, "500 K": 0.751, "600 K": 0.766}}, "dielectric_response": {"method": "Perturbation theory in r²SCAN+rVV10 by our DFT code, on a shifted 2×2×2 mesh, with the ions' part from the harmonic modes at Γ. One soft mode can dominate that part in a cell.", "known_error": "These weren't themselves checked against measurements. In 356 oxide cells both constants were a median 2% above those of a method in VASP, whose static constant erred by about 25% against measured oxides. That one was 1.6 to 1.8 times too high for five of nine films with much La or Zr, and only 0.4 to 0.6 of the four highest measured constants, those of Nb₂O₅, SrTa₂O₆, LaLuO₃ and a bismuth borate.", "electronic_dielectric_constant": 4.05, "static_dielectric_constant": 13.2, "mean_born_charges_e": {"Ge": 3.55, "In": 3.37, "O": -2.06, "Sn": 3.99, "W": 5.94}}, "run_times": ["r²SCAN+rVV10 relaxation, perturbation theory with a field and Allen–Feldman sums in our DFT code (101 atoms): 699 s on 16 vCPUs (AMD EPYC)."]}